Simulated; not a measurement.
{"formula": "La3SbS6", "space_group": "Cmc2_1", "property": "point defect", "of": {"defect": "La on Sb's site"}, "method": {"name": "r²SCAN+rVV10 supercell at one k-point, searched from several starting structures in PBEsol, corrected for its size, and set against HSE06's band edges", "program": "VASP 6.6.1, with our DFT code for the band edges and the permittivity, and pydefect 0.10.1 for the correction"}, "notes": ["Charges from +2 to −2 were calculated, in a supercell of 60 atoms whose images lie 11.3 Å apart. There, at one mean-value k-point, away from Γ, VASP relaxed 18 defect structures with PBEsol, and then, with r²SCAN+rVV10, the best at each charge that the defect held. A relaxation stops, often at its first step in the second functional, once it is predicted to gain under 4 meV more in the first or 8 meV in the second, and that gain is counted. One that runs out of steps may have up to 50 meV left. The size correction (after Kumagai and Oba) uses a static permittivity of 14 to 35 by axis.", "An electron that might trap itself beside it wasn't sought. This La has its usual valence at a charge of 0, so at −2 the last electrons may be trapped on the host's atoms beside it. Only the nearest neighbours are listed, so longer bonds may be left out.", "The remaining notes are on the crystal's structure and ground state.", "The gap in r²SCAN+rVV10 is typically 20 to 30% too narrow, by our tests."], "caution": "Some of these results are doubtful; see the notes after them.", "structure": {"cell": {"a": 11.065, "b": 13.846, "c": 7.078}, "sites": [["La", "4a", 0, 0.0998, 0], ["La", "8b", 0.186, 0.3979, 0.0814], ["Sb", "4a", 0, 0.326, 0.6091], ["S", "4a", 0, 0.2699, 0.2306], ["S", "4a", 0, 0.4849, 0.8358], ["S", "8b", 0.162, 0.2412, 0.7846], ["S", "8b", 0.1638, 0.024, 0.2892]], "relaxed_in": "r²SCAN+rVV10", "starting_structure": "a calculated one from the Alexandria database"}, "values": {"stable_charges": null, "transition_levels": null, "formation_energy_with_fermi_level_at_valence_band_top_eV": null, "formation_energy_with_fermi_level_in_mid_gap_eV": null}, "ground_state": {"method": "r²SCAN+rVV10", "program": "our DFT code", "energy_above_hull_meV_per_atom": 49, "magnetic_order": "none"}, "notes_on_the_results": {"notes": ["The band edges are HSE06's, by our DFT code, 2.0 eV apart. Aligned by the mean electrostatic potential, HSE06's valence-band top lies 0.20 eV below r²SCAN+rVV10's, and its conduction-band bottom 0.27 eV above r²SCAN+rVV10's, whose gap is 1.52 eV with the supercell's settings. These values leave out spin–orbit coupling, which narrows the ground state's gap by 0.02 eV. Unless it is said below, a deep level stays put while those edges move, so its depth changes by that edge's shift.", "The defect's levels aren't settled, since at a charge of −2 the whole cell rearranged. Started from the same rearrangement, the perfect supercell gains nothing that matters in PBEsol, so the rearrangement is the defect's own, and reaches too far for this cell.", "The study goes on without counting those runs of the defect, so none of the numbers below is settled. As the Fermi level rises through the gap, the defect's charge goes from 0 to −2. (0/−2) lies 1.40 eV above the valence-band top and 0.58 eV below the conduction-band bottom. It takes more than one electron at once (negative U), and there the charge −1 lies 0.18 eV higher.", "At a charge of 0, it has 5 S at 2.77 to 3.03 Å, where Sb had 4 S at 2.48 to 2.79 Å. At a charge of −2, it has 6 S at 2.77 to 3.30 Å, where Sb had 4 S at 2.48 to 2.79 Å, and lies 0.3 Å off the site, and one Sb atom has moved 1.0 Å off its site.", "Formation energy, not settled: 0.50 eV with the Fermi level in mid-gap (0.50 eV at the valence-band top and −0.67 eV at the conduction-band bottom), under the conditions of growth that favour the defect most, with chemical potentials, counted from the elements at 0 K, of −5.55 eV for La and 0.00 eV for Sb, in equilibrium with solid La₂S₃ from the Materials Project and solid Sb₂S₃ from the Materials Project. Where the energy is below zero, the defect would form until it had moved the Fermi level. These energies put the crystal 49 meV per atom above its competing phases of other formulas, so it is taken as level with them, which narrows the chemical potentials' range or fixes them.", "At a charge of −2 the defect can capture a hole from the valence-band top, which frees 1.22 eV. Its luminescence isn't settled, since its levels aren't, so these numbers are only for information. The atoms then move, by 13.8 amu^½ Å in mass-weighted distance, and give 0.44 eV to phonons, so the emission peaks at 0.78 eV. Of that relaxation, 0.03 eV is the correction for the cell's size, mostly for the ions' polarisation beyond it. The motion and its forces are only those within the cell. By the forces that set off that motion, the phonons' mean energy is 18 meV, and so the Huang–Rhys factor is 24. That makes the band 0.21 eV wide at half its height in the cold, and 0.36 eV at 300 K. The two states' parabolas cross 0.35 eV up, which is the classical barrier to capture without light. Any error in HSE06's gap passes into these energies. This capture is at the level (−1/−2), 1.22 eV above the valence-band top and 0.77 eV below the conduction-band bottom. That isn't among the levels above, since the state at a charge of −1 misses being stable by 0.18 eV where it comes nearest. In that state, with one unpaired electron and 53% of the atoms' spin on one Sb, it has 5 S at 2.77 to 2.97 Å, where Sb had 4 S at 2.48 to 2.79 Å.", "At a charge of −2 at least one starting structure didn't settle, or rearranged the whole cell, and is left out. Where La has a partly filled d or f shell, its levels are less sure, since r²SCAN misplaces such a shell. Much of the conduction-band bottom lies on La, whose 4f levels r²SCAN+rVV10 misplaces, so the defect's levels are less sure than usual.", "These further numbers aren't settled. Another state at a charge of −2 isn't counted, since the whole cell rearranged. If it is counted, then by r²SCAN+rVV10's own states, at +2, +1, 0, −1 and −2, (0/−2) lies 0.59 eV below the conduction-band bottom. At a charge of +1 the search for a trapped hole found one that is bound by 0.49 eV, but only 24% of it lies on its leading atom. The distortion that traps the hole costs 0.57 eV, so that its light would peak at 0.93 eV."], "on_the_method": {"known_error": "This sort of defect wasn't checked systematically, but donors' levels deeper than 0.1 eV were 0.4 eV from measured ones on average, and anion vacancies' 0.6 eV; formation energies were 0.5 eV off for Schottky and Frenkel pairs, nearly all in halides, and a like calculation of neutral oxygen vacancies was 0.8 eV off."}}, "run_times": {"this_property": ["Our DFT code, r²SCAN single point (20 atoms, 16 k-points): 22 s on 4 vCPUs (AMD EPYC).", "Our DFT code, r²SCAN single point (20 atoms, 90 k-points): 33 s on 16 vCPUs (Intel Xeon).", "Our DFT code, r²SCAN single point with band energies, 2 runs (20 atoms, 16 k-points): 20 s (bands at 40 k-points) and 33 s (bands at 48 k-points) on 16 vCPUs (AMD EPYC).", "Our DFT code, HSE06 single point with band energies (20 atoms, 16 k-points, bands at 4 k-points): 3.6 min on 16 vCPUs (AMD EPYC).", "Our DFT code, r²SCAN single point with band energies (20 atoms, 36 k-points, bands at 4 k-points): 49 s on 4 vCPUs (Intel Xeon).", "Our DFT code, r²SCAN DFPT Γ-point phonons, permittivity and Born charges with their ground state (20 atoms, 32 k-points, further k-points of its own for the field's response): 68 s on 16 vCPUs (AMD EPYC).", "pydefect, finite-size charge corrections, 28 runs: 2 to 6 s each on 4 vCPUs, summing to 82 s.", "Its runs, timed or not, include those on the perfect crystal, and any on an element, but not those behind its hull of competing phases."]}}